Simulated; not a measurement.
{"formula": "YNiGa4", "space_group": "Cmcm", "property": "surface energy and work function", "of": {"face": "(0 1 0)", "terminations": ["2 Ga, with Ga at 1.09 Å beneath it as cut", "Ga, with Y at 0.71 Å beneath it as cut"]}, "method": {"name": "r²SCAN on a slab", "program": "dft", "known_error": "In our r²SCAN tests, work functions were 0.2 eV too low on average and up to 0.7 (37 faces of 16 crystals), and five elements' mean surface energies within 21% of measurement; compounds' are untested."}, "notes": ["The surface stress is rough: in our test on one face of a metal, it went from 0.8 to 1.9 N/m with the mesh and the thickness.", "The cut breaks 22.6 Ga–Ga (2.83 to 2.85 Å) and 22.6 Y–Ga (2.89 to 3.17 Å) bonds per nm², for the two new faces together.", "The slab's two sides differ, so its energy and stress are their means, and any pair of numbers is in the order of the terminations.", "The slab is bare and stoichiometric. A learned potential (PET-OMat) chose its cut and starting positions, from which r²SCAN relaxed it, with its middle held. A reconstruction may have been missed, and no other thickness was tried."], "structure": {"cell": {"a": 4.06, "b": 15.184, "c": 6.543}, "sites": [["Y", "4c", 0, 0.3815, 0.25], ["Ni", "4c", 0, 0.7242, 0.25], ["Ga", "4a", 0, 0, 0], ["Ga", "4c", 0, 0.5717, 0.25], ["Ga", "8f", 0, 0.1865, 0.0524]], "relaxed_in": "r²SCAN", "starting_structure": "a calculated one from the Materials Project", "slab": {"atoms": 24, "thickness_A": 15.2, "surface_cell": {"a": 4.06, "b": 6.54, "gamma": 90.0}}}, "values": {"mean_surface_energy_J_per_m2": 1.21, "work_function_eV": [4.14, 4.27], "mean_tensile_surface_stress_averaged_over_directions_N_per_m": 1.1, "outer_atoms_move_out_from_slab_middle_A": [{"Ga": -0.25}, {"Ga": 0.11}]}, "ground_state": {"method": "r²SCAN", "program": "dft", "energy_above_hull_meV_per_atom": 8, "magnetic_order": "none"}, "notes_on_the_results": {"notes": ["Another cut of this face gives 1.15 J/m²."]}, "run_times": {"this_property": ["The learned potential PET-OMat, first guess at the structure, which DFT may not use (12 atoms): 7 s on 4 vCPUs (AMD EPYC).", "The learned potential PET-OMat, screening and relaxations of candidate slabs, 3 runs (at most 112 atoms): from 43 s (1 face) to 4.2 min (14 faces) on 16 vCPUs (AMD EPYC), summing to 6.3 min.", "r²SCAN relaxation in a fixed cell, 3 runs (cell with vacuum, 5 steps): from 84 s (48 atoms, 30 k-points) to 2.0 min (72 atoms, 18 k-points) on 16 vCPUs (AMD EPYC), summing to 5.2 min.", "r²SCAN single point, 5 runs: from 50 s (24 atoms, 567 k-points) to 2.1 min (60 atoms, 42 k-points, cell with vacuum) on 16 vCPUs (AMD EPYC), summing to 6.3 min.", "r²SCAN single point (72 atoms, 36 k-points, cell with vacuum): 5 s on one H100 GPU.", "r²SCAN relaxation in a fixed cell (24 atoms, 54 k-points, cell with vacuum, 5 steps): 38 s on 16 vCPUs (AMD EPYC).", "r²SCAN single point, 2 runs: 27 s (12 atoms, 1,134 k-points) and 40 s (24 atoms, 126 k-points, cell with vacuum) on 16 vCPUs (AMD EPYC).", "Together these used 5.2 vCPU-hours and 5 s of an H100.", "These runs were for 4 cuts of its faces together."]}}